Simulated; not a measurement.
{"formula": "C8H10O5", "space_group": "P2_1", "property": "electric field gradients and quadrupole couplings", "method": {"name": "r²SCAN+rVV10", "program": "dft", "known_error": "In our tests on 74 crystals, 83 quadrupole couplings of various elements lay typically 10% from the measured ones, and within 25% four times in five, though small ones can be far off."}, "notes": ["The gradients are for atoms at rest. Vzz is the tensor's principal value of largest size. A coupling is the size of eQVzz/h, for the isotope's tabulated quadrupole moment Q (Stone, IAEA, INDC(NDS)-0833, 2021). A site's number counts its element's sites in the structure's order.", "Our tests had no ²H. Where water or a CH₃, NH₃ or NH₄ group turns, a measured coupling is an average, and can be far smaller.", "The remaining notes are on the crystal's structure and ground state.", "In a crystal of molecules, the gap in r²SCAN+rVV10 was typically 35 to 45% narrower than by G₀W₀ in our tests."], "caution": "Some of these results are doubtful; see the notes after them.", "structure": {"cell": {"a": 8.519, "b": 4.444, "c": 10.851, "beta": 112.73}, "sites": [["C", "2a", 0.0001, 0, 0.1738], ["C", "2a", 0.0128, 0.5883, 0.6971], ["C", "2a", 0.1573, 0.4268, 0.9393], ["C", "2a", 0.1514, 0.4172, 0.6701], ["C", "2a", 0.3164, 0.416, 0.9165], ["C", "2a", 0.3147, 0.4047, 0.7925], ["C", "2a", 0.4047, 0.5354, 0.3449], ["C", "2a", 0.4759, 0.3312, 0.7775], ["H", "2a", 0.0465, 0.8275, 0.7076], ["H", "2a", 0.1041, 0.0996, 0.1538], ["H", "2a", 0.1062, 0.1867, 0.641], ["H", "2a", 0.1514, 0.8892, 0.4683], ["H", "2a", 0.1639, 0.4726, 0.039], ["H", "2a", 0.1823, 0.3819, 0.503], ["H", "2a", 0.3397, 0.3762, 0.2651], ["H", "2a", 0.3192, 0.7184, 0.3442], ["H", "2a", 0.4357, 0.3961, 1.0021], ["H", "2a", 0.4521, 0.4203, 0.4407], ["O", "2a", 0.0346, 0.1937, 0.8684], ["O", "2a", 0.1484, 0.0648, 0.4125], ["O", "2a", 0.1749, 0.5522, 0.5592], ["O", "2a", 0.3828, 0.9073, 0.1465], ["O", "2a", 0.4467, 0.1515, 0.6715]], "relaxed_in": "r²SCAN+rVV10", "starting_structure": "a measured one from the Crystallography Open Database"}, "values": {"sites": {"C1": {"Vzz_1e21_V_per_m2": 3.58, "asymmetry": 0.2}, "C2": {"Vzz_1e21_V_per_m2": 3.74, "asymmetry": 0.21}, "C3": {"Vzz_1e21_V_per_m2": 4.03, "asymmetry": 0.27}, "C4": {"Vzz_1e21_V_per_m2": 3.38, "asymmetry": 0.3}, "C5": {"Vzz_1e21_V_per_m2": 3.54, "asymmetry": 0.28}, "C6": {"Vzz_1e21_V_per_m2": -1.97, "asymmetry": 0.88}, "C7": {"Vzz_1e21_V_per_m2": 5.02, "asymmetry": 0.04}, "C8": {"Vzz_1e21_V_per_m2": -3.35, "asymmetry": 0.93}, "H1": {"Vzz_1e21_V_per_m2": 2.61, "asymmetry": 0.07, "isotope": "2H", "quadrupole_coupling_size_MHz": 0.181, "highest_NQR_line_MHz": 0.139}, "H2": {"Vzz_1e21_V_per_m2": 2.79, "asymmetry": 0.07, "isotope": "2H", "quadrupole_coupling_size_MHz": 0.193, "highest_NQR_line_MHz": 0.148}, "H3": {"Vzz_1e21_V_per_m2": 2.6, "asymmetry": 0.06, "isotope": "2H", "quadrupole_coupling_size_MHz": 0.18, "highest_NQR_line_MHz": 0.137}, "H4": {"Vzz_1e21_V_per_m2": 3.3, "asymmetry": 0.14, "isotope": "2H", "quadrupole_coupling_size_MHz": 0.228, "highest_NQR_line_MHz": 0.179}, "H5": {"Vzz_1e21_V_per_m2": 2.81, "asymmetry": 0.07, "isotope": "2H", "quadrupole_coupling_size_MHz": 0.194, "highest_NQR_line_MHz": 0.149}, "H6": {"Vzz_1e21_V_per_m2": 3.0, "asymmetry": 0.21, "isotope": "2H", "quadrupole_coupling_size_MHz": 0.207, "highest_NQR_line_MHz": 0.166}, "H7": {"Vzz_1e21_V_per_m2": 2.74, "asymmetry": 0.09, "isotope": "2H", "quadrupole_coupling_size_MHz": 0.19, "highest_NQR_line_MHz": 0.147}, "H8": {"Vzz_1e21_V_per_m2": 2.68, "asymmetry": 0.1, "isotope": "2H", "quadrupole_coupling_size_MHz": 0.185, "highest_NQR_line_MHz": 0.143}, "H9": {"Vzz_1e21_V_per_m2": 2.85, "asymmetry": 0.05, "isotope": "2H", "quadrupole_coupling_size_MHz": 0.197, "highest_NQR_line_MHz": 0.15}, "H10": {"Vzz_1e21_V_per_m2": 2.81, "asymmetry": 0.08, "isotope": "2H", "quadrupole_coupling_size_MHz": 0.194, "highest_NQR_line_MHz": 0.15}, "O1": {"Vzz_1e21_V_per_m2": -21.2, "asymmetry": 0.28, "Vzz_axis": "at 90° to its shortest bond (to C)", "isotope": "17O", "quadrupole_coupling_size_MHz": 13.1, "highest_NQR_line_MHz": 3.87}, "O2": {"Vzz_1e21_V_per_m2": 15.7, "asymmetry": 0.98, "isotope": "17O", "quadrupole_coupling_size_MHz": 9.74, "highest_NQR_line_MHz": 2.58}, "O3": {"Vzz_1e21_V_per_m2": -16.5, "asymmetry": 0.92, "Vzz_axis": "at 89° to the line to its nearest atom, an H", "isotope": "17O", "quadrupole_coupling_size_MHz": 10.2, "highest_NQR_line_MHz": 2.74}, "O4": {"Vzz_1e21_V_per_m2": -14.6, "asymmetry": 0.05, "Vzz_axis": "at 89° to its shortest bond (to C)", "isotope": "17O", "quadrupole_coupling_size_MHz": 9.01, "highest_NQR_line_MHz": 2.7}, "O5": {"Vzz_1e21_V_per_m2": 15.6, "asymmetry": 0.36, "Vzz_axis": "at 34° to its shortest bond (to C)", "isotope": "17O", "quadrupole_coupling_size_MHz": 9.67, "highest_NQR_line_MHz": 2.83}}}, "ground_state": {"method": "r²SCAN+rVV10", "program": "dft", "energy_above_hull_meV_per_atom": 297, "magnetic_order": "none"}, "notes_on_the_results": {"notes": ["By Löwdin's projections, O1's p orbital along the axis of Vzz holds 1.89 electrons, and the two across it 1.38 each on average; O2's p orbital along the axis of Vzz holds 1.33 electrons, and the two across it 1.78 each on average; O3's p orbital along the axis of Vzz holds 1.92 electrons, and the two across it 1.50 each on average. These counts move charge from anions to cations, so they compare only between sites with like neighbours, and to about 0.03 electron. In our tests such counts followed large changes of a gradient, but not always those of about 10%.", "Where the asymmetry is near 1, Vzz's sign and axis say little.", "The remaining notes are on the crystal's structure and ground state.", "Its volume ends 6% smaller than in the measured structure from which it began. The calculation leaves out thermal and zero-point expansion."]}, "run_times": {"this_property": ["r²SCAN+rVV10 single point with electric field gradients (46 atoms, 120 k-points): 20 s on 16 vCPUs (AMD EPYC).", "r²SCAN+rVV10 single point (46 atoms, 120 k-points): 27 s on 16 vCPUs (AMD EPYC).", "Together these used 13 vCPU-minutes."]}}